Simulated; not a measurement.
{"what": "The least recoil energy that knocks SiCl₃ off a surface, as in sputtering and in the ion step of plasma atomic layer etching", "surface": "α-quartz SiO₂(0001) with 9.7 geminal silanols per nm², then modified (OH replaced by Cl: 14 in the cell, or 9.7 per nm²)", "kick": "It's given to the group SiCl₃, led by its Si, along the outward normal. All its atoms get the same velocity, whereas a real collision usually hits one. Of a recoil of the Si alone, only 21% would be the motion of the group as a whole, so its threshold could be quite different.", "series": "Other records change the material, its ending, the modifier, its coverage, the kicked atoms or the angle.", "method": "Born–Oppenheimer molecular dynamics in plane-wave PAW DFT, with r²SCAN in VASP, a cutoff of 400 eV and no dipole correction. It has Γ alone, Gaussian smearing of 0.08 eV, whose free energy it follows, and the PAW files Cl, H, O and Si.", "search": "The kicked atoms are given one common velocity, and the rest start still, at 0 K. Velocity Verlet moves them on VASP's forces, with no thermostat and a time step that keeps each move under about 0.1 Å. As bonds stretch, the electrons are solved again from spin-polarised starts, and a lower state is taken. A trial near the threshold then goes back to about where that state became the lower. The energy that it still gains is added to the outward motion of the kicked atoms and their ligands. A trial ends once the leading atom has turned back, or has come clear, with whatever it carries, by 2.5 Å more than the covalent radii's sum and at least 4 Å, or by 0.8 Å less once it's over the whole slab and pulled by under 0.2 eV/Å. One that does neither in 1.6 ps or 700 steps, or that nears the slab's next image, counts as not leaving. One that is clear counts as leaving if it has energy to spare. That is its kinetic energy along the normal, less the binding that remains and the numerical drift of the total energy, of which a hot molecule, or one with atoms that weren't kicked, is charged only its rise's share. The binding comes from the slab and the fragment calculated apart, each neutral and as it stands. Kicks are tried until one that takes it off and one that doesn't lie within 6%. That assumes that a stronger kick never does less, which can fail where the atom runs into others or can take them with it. Where that seemed likely, a weaker kick was tried too.", "limits": "This is one site and one direction, and counts only the first flight. What leaves is taken to be neutral, and the electrons stay in their lowest state that was found. Their total spin is free to change, which a real flight may be too quick for, and would then cost more. There are no vibrations, which would spread the threshold, and no spin–orbit coupling, which would lower it for a heavy open-shell atom. It isn't the ion energy at which sputtering begins, since an ion passes on only part of its energy, and that has to be turned outwards.", "check_against_measurements": "Three thresholds in r²SCAN were checked against electron-beam damage. A threshold's largest part is the energy to free an atom, which was checked by 24 elements' cohesive energies, without zero-point or spin–orbit terms. In r²SCAN those are a mean of 0.36 eV (6%) off, and the differences between elements 0.51 eV (25%), of which 94% have the right sign. The three thresholds meet the marks that were set beforehand, and those differences miss theirs, of 20%. Neither check has a surface of this sort, so it's unchecked.", "slab": "Cl₁₄H₁₄O₇₀Si₃₅, over 144 Å². The slab was cut from the bulk crystal, with five planes of Si. Its lowest layers are held at the bulk's places, and their cut bonds are capped with OH. Its top was annealed with the learned potential PET-MAD-S 1.6, and r²SCAN+rVV10 then chose among several forms. The modified layer is the lowest, in r²SCAN+rVV10 in our DFT code, of those that learned potentials proposed after 58,561 trial structures. A plasma leaves a layer that is less ordered, and often thicker. Its lattice is r²SCAN+rVV10's, from our DFT code. Its free atoms were relaxed in r²SCAN in VASP, to a largest force of 0.03 eV/Å.", "threshold_in_r²SCAN": {"eV": 15.2, "between_eV": [14.85, 15.58], "found": "as the middle of those two kicks, to within 2.4%", "the_Si_leaves_just_above_it_as": "SiCl₃", "ratio_to_the_frozen_removal_energy": 2.83}, "the_kicked_atoms": {"about": "In r²SCAN, before the kick. Bonds are judged by distance, up to 1.25 times the covalent radii's sum, but none is counted between a compound's cations, and only one for an H on a non-metal. Bader's charges scatter by about 0.1 e between like atoms.", "kicked_mass_Da": 134.4, "depth_of_the_Si_under_the_highest_atom_Å": 1.94, "bonds_to_the_rest_Å": {"Si–O": [1.6]}, "bonds_within_the_group_Å": {"Si–Cl": [2.0, 2.01, 2.02]}, "in_the_way": "Going straight, a kicked Cl would pass 1.80 Å from Cl 121. They're 3.68 Å apart at rest, and their covalent radii sum to 2.04. So it probably has to squeeze past, and the threshold may not be a measure of its bonds alone.", "Bader_charges_e": {"the_kicked_Si": 2.99, "the_whole_group": 0.8, "mean_of_the_atoms_that_hold_it": {"O": -1.62}}, "the_slab's_gap_on_these_k_points_eV": 6.01}, "frozen_removal_energy": {"about": "The energy to take the kicked atoms far away with every atom frozen, theirs and the slab's, as single points on the r²SCAN structure. The slab and the free atoms are each neutral, and each the lowest that a few starting spins led to. The other methods start from r²SCAN's electronic states, and only rVV10 has long-range dispersion. Nothing relaxes, so it's more than a desorption energy.", "eV": {"r²SCAN": 5.38, "r²SCAN+rVV10": 5.96, "PBEsol": 5.4, "RPBE": 3.89, "HSE06": 5.01}, "the_methods": "agree that it costs energy", "spread_eV": 2.07, "spread_%_of_r²SCAN's": 38.5, "moments_in_r²SCAN_μB": {"free SiCl₃": 1, "the slab that is left": 1.0}}, "trials_in_r²SCAN": [{"kick_eV": 7.838, "outcome": "the Si turned back", "after_fs": 164, "steps_calculated": 57, "highest_rise_of_the_group's_centre_Å": 2.03, "drift_of_the_total_energy_%_of_the_kick": 2.0}, {"kick_eV": 9.797, "outcome": "the Si turned back", "after_fs": 157, "steps_calculated": 56, "highest_rise_of_the_group's_centre_Å": 2.28, "drift_of_the_total_energy_%_of_the_kick": 1.6}, {"kick_eV": 12.25, "outcome": "the Si turned back", "after_fs": 151, "steps_calculated": 56, "highest_rise_of_the_group's_centre_Å": 2.59, "drift_of_the_total_energy_%_of_the_kick": 1.6}, {"kick_eV": 14.85, "outcome": "the Si turned back", "after_fs": 150, "steps_calculated": 58, "highest_rise_of_the_group's_centre_Å": 2.92, "drift_of_the_total_energy_%_of_the_kick": 1.5}, {"kick_eV": 15.58, "outcome": "SiCl₃ leaves", "after_fs": 446, "steps_calculated": 165, "highest_rise_of_the_group's_centre_Å": 5.91, "kinetic_energy_along_the_normal_eV": 0.87, "binding_that_remains_eV": 0.02, "spare_eV": 0.73, "gained_by_changes_of_spin_state_eV": 0.03, "drift_of_the_total_energy_%_of_the_kick": 2.1}, {"kick_eV": 16.35, "outcome": "SiCl₃ leaves", "after_fs": 296, "steps_calculated": 120, "highest_rise_of_the_group's_centre_Å": 4.74, "kinetic_energy_along_the_normal_eV": 0.87, "binding_that_remains_eV": 0.06, "spare_eV": 0.7, "gained_by_changes_of_spin_state_eV": 0.02, "drift_of_the_total_energy_%_of_the_kick": 1.6}, {"kick_eV": 18.0, "outcome": "SiCl₃ leaves", "after_fs": 250, "steps_calculated": 110, "highest_rise_of_the_group's_centre_Å": 5.24, "kinetic_energy_along_the_normal_eV": 1.29, "binding_that_remains_eV": 0.09, "spare_eV": 1.06, "gained_by_changes_of_spin_state_eV": 0.01, "drift_of_the_total_energy_%_of_the_kick": 1.4}, {"kick_eV": 18.99, "outcome": "SiCl₃ leaves", "after_fs": 149, "steps_calculated": 72, "highest_rise_of_the_group's_centre_Å": 4.36, "kinetic_energy_along_the_normal_eV": 2.54, "binding_that_remains_eV": 0.04, "spare_eV": 2.39, "gained_by_changes_of_spin_state_eV": 0.01, "drift_of_the_total_energy_%_of_the_kick": 0.9}], "the_slowest_flight_that_left": {"about": "In r²SCAN, after the kick of 15.58 eV. The rise, the kinetic energy and the pull are along the normal, for the centre of mass of the kicked atoms with any ligands that hung on them, less any that have broken away. Their moment is that within the PAW spheres, which hold only part of it.", "columns": ["fs", "rise_Å", "kinetic_energy_eV", "the_cell's_potential_energy_eV", "pull_back_eV_per_Å", "moment_μB"], "rows": [[12.5, 0.58, 13.82, 1.27, 4.66, 0.0], [24.04, 1.07, 11.23, 2.81, 5.88, 0.0], [36.37, 1.53, 8.35, 4.91, 6.35, 0.0], [52.99, 2.04, 5.27, 6.55, 5.65, 0.0], [72.79, 2.51, 2.71, 8.28, 5.35, 0.0], [111.79, 3.0, 0.24, 10.66, 4.11, 0.0], [218.84, 3.51, 0.63, 8.42, -0.5, 0.54], [269.05, 4.01, 0.72, 9.79, -0.15, 0.52], [317.05, 4.51, 0.79, 8.92, -0.08, 0.44], [364.71, 5.02, 0.81, 8.1, -0.04, 0.4], [409.71, 5.51, 0.86, 8.76, -0.07, 0.53]], "hardest_pull_eV_per_Å": 6.39, "at_a_rise_of_Å": 1.45, "as_SiCl₃_comes_clear": {"angle_from_the_normal_deg": 32, "kinetic_energy_of_its_sideways_motion_eV": 0.35, "kinetic_energy_of_its_rotation_and_vibration_eV": 0.88, "kinetic_energy_of_the_slab_eV": 4.84, "largest_move_of_an_atom_of_the_slab_Å": 2.8}}, "tests_of_the_method": {"The frozen removal energy in r²SCAN on a shifted 2×2 mesh": {"eV": 5.39, "difference_eV": 0.0, "difference_%": 0.1}, "The frozen removal energy in r²SCAN with harder or semicore PAW files at 600 eV": {"eV": 5.37, "difference_eV": -0.02, "difference_%": -0.4}}, "structure": {"about": "In Å, with atoms counted from 0.", "cell": [[12.878, 0.0, 0.0], [-6.439, 11.153, 0.0], [0.0, 0.0, 24.8]], "symbols": ["Si", "Si", "Si", "Si", "Si", "Si", "Si", "O", "O", "O", "O", "O", "O", "O", "O", "O", "O", "O", "O", "O", "O", "Si", "Si", "Si", "Si", "Si", "Si", "Si", "O", "O", "O", "O", "O", "O", "O", "O", "O", "O", "O", "O", "O", "O", "H", "H", "H", "H", "H", "H", "H", "H", "H", "H", "H", "H", "H", "H", "O", "O", "O", "O", "O", "O", "O", "O", "O", "O", "O", "O", "O", "O", "Si", "Si", "Si", "Si", "Si", "Si", "Si", "O", "O", "O", "O", "O", "O", "O", "O", "O", "O", "O", "O", "O", "O", "Si", "Si", "Si", "Si", "Si", "Si", "Si", "O", "O", "O", "O", "O", "O", "O", "O", "O", "O", "O", "Si", "Si", "Si", "Si", "Si", "Si", "Si", "O", "Cl", "Cl", "O", "Cl", "Cl", "Cl", "Cl", "Cl", "Cl", "Cl", "Cl", "Cl", "O", "Cl", "Cl", "Cl"], "positions": [[-0.493, 2.562, 3.098], [-1.413, 7.342, 3.098], [4.106, 0.968, 3.098], [3.186, 5.748, 3.098], [2.267, 10.528, 3.098], [7.786, 4.155, 3.098], [6.866, 8.935, 3.098], [0.478, 3.7, 3.697], [-0.442, 8.48, 3.697], [5.077, 2.107, 3.697], [4.157, 6.887, 3.697], [9.677, 0.514, 3.697], [8.757, 5.293, 3.697], [-5.042, 10.073, 3.697], [-2.709, 11.097, 4.291], [2.81, 4.724, 4.291], [1.891, 9.504, 4.291], [7.41, 3.131, 4.291], [6.49, 7.911, 4.291], [-0.869, 1.538, 4.291], [-1.789, 6.317, 4.291], [-3.974, 10.299, 4.89], [1.545, 3.926, 4.89], [0.625, 8.706, 4.89], [6.144, 2.333, 4.89], [5.224, 7.113, 4.89], [10.744, 0.739, 4.89], [-3.054, 5.519, 4.89], [0.299, 1.628, 2.0], [-0.621, 6.408, 2.0], [4.898, 0.035, 2.0], [3.978, 4.815, 2.0], [3.058, 9.595, 2.0], [8.578, 3.222, 2.0], [7.658, 8.001, 2.0], [-1.658, 3.46, 2.441], [-2.578, 8.24, 2.441], [2.942, 1.867, 2.441], [2.022, 6.647, 2.441], [7.541, 0.274, 2.441], [6.621, 5.054, 2.441], [5.701, 9.833, 2.441], [0.004, 0.703, 2.009], [-0.916, 5.483, 2.009], [-1.836, 10.263, 2.009], [3.683, 3.89, 2.009], [2.764, 8.669, 2.009], [8.283, 2.296, 2.009], [7.363, 7.076, 2.009], [10.314, 3.192, 2.192], [-3.484, 7.972, 2.192], [2.035, 1.599, 2.192], [1.115, 6.379, 2.192], [6.634, 0.006, 2.192], [5.714, 4.786, 2.192], [4.794, 9.565, 2.192], [2.002, 2.553, 5.588], [1.187, 7.362, 5.568], [6.616, 0.919, 5.501], [5.526, 5.692, 5.611], [4.771, 10.486, 5.494], [10.358, 4.122, 5.465], [-3.508, 8.88, 5.502], [-4.627, 11.144, 6.085], [0.771, 4.86, 5.95], [-0.077, 9.556, 6.078], [5.451, 3.147, 6.098], [4.563, 7.987, 6.081], [10.124, 1.628, 6.109], [9.13, 6.348, 6.095], [1.812, 1.445, 6.759], [0.821, 6.28, 6.704], [-0.08, 11.035, 6.713], [5.31, 4.598, 6.795], [4.525, 9.459, 6.712], [10.197, 3.126, 6.725], [-3.797, 7.839, 6.706], [0.386, 1.551, 7.511], [-0.61, 6.602, 7.367], [4.964, 0.106, 7.481], [3.865, 4.578, 7.554], [3.093, 9.664, 7.423], [8.81, 3.474, 7.479], [7.626, 8.074, 7.37], [2.987, 1.677, 7.844], [1.936, 6.231, 7.892], [7.511, 0.095, 7.821], [6.526, 4.818, 7.851], [5.669, 9.71, 7.822], [-1.421, 3.382, 7.718], [-2.702, 8.042, 7.871], [-0.05, 2.836, 8.386], [-1.397, 7.387, 8.54], [4.24, 1.01, 8.603], [2.516, 4.809, 8.447], [2.317, 10.532, 8.535], [7.881, 4.261, 8.536], [7.014, 9.113, 8.445], [-0.501, 8.573, 9.176], [5.224, 2.115, 9.232], [8.718, 5.454, 9.264], [-4.752, 10.23, 8.821], [3.74, 0.158, 9.881], [2.859, 4.705, 10.018], [1.808, 9.608, 9.752], [7.476, 3.256, 9.731], [6.722, 8.456, 9.892], [-0.301, 2.457, 9.943], [-1.772, 6.345, 9.716], [-3.988, 10.428, 10.241], [3.689, 4.286, 11.326], [0.566, 8.796, 10.373], [6.084, 2.837, 10.399], [5.558, 8.018, 10.901], [11.699, 3.064, 11.156], [-2.923, 5.391, 10.313], [1.231, 3.822, 8.317], [3.527, 11.935, 9.309], [-3.332, 8.744, 11.114], [5.245, 4.131, 10.909], [1.158, 7.03, 11.098], [3.44, 5.586, 12.843], [6.563, 1.744, 12.011], [-0.227, 9.769, 11.938], [-3.376, 5.849, 12.228], [-6.475, 6.821, 12.261], [4.613, 9.502, 11.876], [3.051, 2.515, 12.041], [4.207, 7.217, 9.634], [-2.371, 3.878, 10.435], [-5.273, 11.23, 11.571], [10.938, 1.668, 12.388], [12.835, 4.26, 12.32]], "held_atoms": [0, 1, 2, 3, 4, 5, 6, 7, 8, 9, 10, 11, 12, 13, 14, 15, 16, 17, 18, 19, 20, 21, 22, 23, 24, 25, 26, 27, 28, 29, 30, 31, 32, 33, 34, 35, 36, 37, 38, 39, 40, 41, 42, 43, 44, 45, 46, 47, 48, 49, 50, 51, 52, 53, 54, 55], "kicked_atoms": [113, 125, 126, 128], "direction_of_the_kick": [0, 0, 1], "moves_of_over_0.2_Å_by_the_end_of_the_trial_at_15.58_eV": {"O 58": [-0.21, -0.02, 0.11], "O 62": [-0.24, 0.02, 0.2], "O 63": [-0.13, 0.14, -0.17], "Si 72": [-0.19, -0.13, 0.02], "Si 76": [-0.33, -0.1, 0.09], "O 78": [-0.27, -0.14, -0.12], "O 79": [-0.27, -0.34, -0.15], "O 80": [0.01, 0.25, 0.11], "O 81": [-0.12, 0.21, -0.33], "O 83": [-0.33, -0.38, 0.14], "O 84": [-0.11, -0.2, 0.01], "O 85": [-0.28, -0.06, 0.1], "O 86": [-0.33, -0.28, 0.17], "O 88": [-0.14, -0.28, 0.12], "O 90": [-0.27, -0.28, 0.11], "Si 92": [-0.34, -0.46, 0.02], "Si 93": [-0.43, -0.65, -0.08], "Si 94": [0.02, 0.13, 0.16], "Si 95": [-0.25, -0.39, -0.12], "Si 96": [-0.25, -0.46, -0.03], "Si 97": [-0.55, -0.8, 0.36], "O 98": [-0.37, -0.58, 0.23], "O 99": [-0.5, -1.03, 0.42], "O 100": [-0.54, -0.87, 0.55], "O 101": [-0.64, -1.58, 1.23], "O 102": [-0.86, -0.97, -0.72], "O 103": [0.21, 0.41, 0.17], "O 104": [-0.24, -0.75, -0.53], "O 105": [-0.55, -0.88, -0.83], "O 106": [-1.6, -0.88, -0.32], "O 107": [-0.17, 0.38, 0.04], "O 108": [-0.44, -0.64, -0.15], "Si 109": [-0.6, -0.4, 0.12], "Si 110": [0.7, 0.57, -0.18], "Si 111": [-0.2, -0.28, -0.1], "Si 112": [-0.29, -0.61, -0.35], "Si 113": [1.58, 3.63, 6.23], "Si 114": [-0.07, -0.04, 0.21], "Si 115": [-0.39, -0.41, 0.24], "O 116": [0.17, -0.1, 0.23], "Cl 117": [-0.25, -0.66, 0.17], "Cl 118": [-0.32, 1.0, 0.98], "O 119": [-0.16, -0.48, -0.58], "Cl 120": [-0.14, 0.04, 0.4], "Cl 121": [2.44, 0.68, -1.21], "Cl 122": [-0.01, 0.19, -0.14], "Cl 123": [0.02, 0.34, -0.53], "Cl 124": [-0.39, 0.16, 0.01], "Cl 125": [-1.17, 4.57, 3.89], "Cl 126": [4.35, 1.79, 4.63], "Cl 127": [0.96, 1.77, 1.03], "Cl 128": [2.92, 2.89, 8.97], "O 129": [-0.34, -0.34, 0.54], "Cl 130": [-0.59, 0.28, -0.79], "Cl 131": [0.36, -0.24, 0.23], "Cl 132": [-0.37, 0.28, 0.05]}}, "run_times": ["r²SCAN relaxation in VASP (133 atoms): 847 s on 32 vCPUs (AMD EPYC).", "single point in VASP (r²SCAN), 10 runs (129 to 133 atoms): 80 to 1,025 s each on 32 vCPUs (AMD EPYC, Intel Xeon).", "single points of a free atom or molecule in VASP, in several spin states (r²SCAN), 6 runs (4 atoms): 43 to 113 s each on 16 vCPUs (AMD EPYC, Intel Xeon).", "a leg of a r²SCAN trajectory in VASP, 27 runs (133 atoms): 1,539 to 4,904 s each on 32 vCPUs (AMD EPYC, Intel Xeon).", "single points in VASP (r²SCAN, r²SCAN+rVV10, PBEsol, RPBE), 2 runs (129 to 133 atoms): 153 to 493 s each on 32 vCPUs (AMD EPYC).", "single points of a free atom or molecule in VASP, in several spin states (r²SCAN, r²SCAN+rVV10, PBEsol, RPBE) (4 atoms): 73 s on 16 vCPUs (AMD EPYC).", "r²SCAN single point in VASP, with Bader's charges by critic2 (133 atoms): 194 s on 32 vCPUs (AMD EPYC).", "single points in VASP (r²SCAN, HSE06), 2 runs (129 to 133 atoms): 580 to 830 s each on 32 vCPUs (AMD EPYC, Intel Xeon).", "single points of a free atom or molecule in VASP, in several spin states (r²SCAN, HSE06) (4 atoms): 98 s on 16 vCPUs (AMD EPYC)."]}